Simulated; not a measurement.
{"formula": "Sr2Ir5B4", "space_group": "Fmmm", "property": "Bader charges", "method": {"name": "r²SCAN, with Bader's analysis of the density", "program": "our DFT code", "known_error": "In our tests on over 100 crystals, our DFT code's and VASP's mean charges of an element differed by 0.01 e in the median, and by about 0.3 e at most, in perchlorates, where our DFT code's match a calculation with all the electrons."}, "notes": ["Sites are numbered by element in the order of the structure's list, and are given only where an element's atoms differ by 0.05 e or more.", "A Bader charge is not an oxidation state: in a salt it's usually smaller, and in an alloy it also counts how the atoms share the space.", "Our own script averages the atoms' charges, and gives any maximum of the density on a bond between two like atoms of a non-metal or metalloid to those atoms.", "Electrons between the atoms, as in an electride, count as an atom's unless the density has a maximum there.", "The values leave out spin–orbit coupling."], "structure": {"cell": {"a": 5.563, "b": 10.104, "c": 11.3}, "sites": [["Sr", "8i", 0, 0, 0.3577], ["Ir", "4a", 0, 0, 0], ["Ir", "8e", 0.25, 0.25, 0], ["Ir", "8f", 0.25, 0.25, 0.25], ["B", "16m", 0, 0.1622, 0.1296]], "relaxed_in": "r²SCAN", "starting_structure": "a calculated one, made by putting other elements into a structure from the Materials Project or the Crystallography Open Database and relaxing it with the learned potential PET-OMat"}, "values": {"mean_charges_e": {"Sr": 1.4, "Ir": -0.59, "B": 0.04}, "charges_of_unlike_sites_e": {"Ir1": -0.69, "Ir2": -0.45, "Ir3": -0.68}, "mean_basin_volumes_Å3": {"Sr": 16.1, "Ir": 18.8, "B": 8.2}}, "ground_state": {"method": "r²SCAN", "program": "our DFT code", "energy_above_hull_meV_per_atom": 13, "magnetic_order": "none"}, "run_times": {"this_property": ["Our DFT code, r²SCAN single point with Bader charges (11 atoms, 640 k-points): 17 s on 16 vCPUs (AMD EPYC)."]}}